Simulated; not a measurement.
{"material": "NbN on GaAs(110)", "family": "semiconductors under one contact", "design": {"semiconductor": "GaAs", "face": "(110)", "contact": "NbN"}, "name": "NbN on GaAs(110)", "semiconductor": "GaAs", "semiconductor_face": "(110)", "contact": "NbN", "contact_structure": "rock salt", "contact_space_group": "Fm-3m", "spin": "none, so any magnetic order is left out", "terminating_element": null, "segregated_element": null, "method": "Periodic cells of alternating semiconductor and contact, each with two interfaces and its own orientation of the contact, which takes the strain. The learned potential PET-MAD chose each cell's endings and arrangement. Our DFT code then relaxed all but the semiconductor's middle in r²SCAN (PAW, 480 eV). A barrier joins r²SCAN's Fermi level to the bulk's HSE06 band edges through the electrostatic potential in that middle, with spin–orbit coupling in the valence edge. It and the interface energy are means of the cell's two interfaces. The interface energy is against the bulk semiconductor and a bulk supercell of the strained contact that is free to distort, at the chemical potentials given, which are in the middle of any range that is left free, and against the pure element for any added atoms. That supercell has the area in which the cell was searched, and is at least 8 Å thick. The interface energy with no reservoir has each cell at the potentials that favour it least, of those that the two crystals allow. A relaxation has settled once its forces are under 0.12 eV/Å and the next step promises under 0.03 eV, or once they are under 0.35 eV/Å and two steps have gained under 0.03 eV.", "check_against_measurements": {"summary": "The calculated electron barriers were compared with 84 published values, for cleanly laid metals and a few silicides on 16 semiconductors, and their difference between two semiconductors under one contact was 0.42 eV off (root mean square), or 0.38 eV without two partly finished cases. Diamond, SiC, GaN and ZnO were then set aside, as their barriers had been 0.6 to 1.2 eV off in separate checks of changing the contact, and on the other eleven it was 0.30 eV off, against 0.58 eV for predicting none, with barriers that were 0.16 eV too low on average, and nearly 0.4 eV on ZnS, ZnTe and CdTe. The difference between two contacts on one III–V crystal was worse than predicting none, and so was that between two nitrides or other such compounds on Si or Ge. On Ge, counting a later comparison, six of the seven contacts that were calculated under 0.35 eV measure 0.49 to 0.60. The ordered alloys, InAs, GaSb, AlSb, AlP, BP, BAs, BeTe, CdSe, the polar faces of CdS, compound contacts on any of these but Si and Ge, hole barriers, interface energies and the effect of changing the face are unchecked.", "properties": {"electron barrier": {"bar": "missed, with an error in a change of 0.42 eV, against a bar of 0.40 and 1.50 for predicting no change, once two partly finished cases are counted", "least_change_taken_as_resolved": "0.45 eV"}}, "failed": {"a barrier's change between two contacts on one III–V crystal": "an error in a change of 0.22 eV, against a bar of 0.40 and 0.17 for predicting no change", "a barrier's change between two nitrides or other such compounds on Si or Ge": "an error in a change of 0.36 eV, against a bar of 0.40 and 0.26 for predicting no change"}}, "notes": ["arsenic's chemical potential is against its layers as r²SCAN relaxed them, which lie much further apart than in grey arsenic", "every interface is clean and at 0 K; the search lets the outer 3 to 4 Å of each crystal mix, which for a reactive metal can take up most or all of the contact, as that may be only 11 Å thick", "the search is short and can miss the lowest arrangement, and the barriers have no image lowering or band bending", "the k-mesh is shifted to leave out the zone's centre, so states at a band's very edge aren't sampled; a negative barrier means that the Fermi level lies in the band, and its size is rough", "VASP supplied the band edges' small steps from the k-mesh to the true extrema, and the spin–orbit shift"], "caution": "Some of these results are doubtful; see the notes after them.", "electron_barrier_eV": 0.74, "hole_barrier_eV": 0.49, "hse06_band_gap_eV": 1.23, "interface_energy_J_per_m2": 1.45, "interface_energy_with_no_reservoir_J_per_m2": 1.49, "values_are": "means over the cells", "cells_without_a_result": 0, "barrier_standard_error_eV": 0.07, "barrier_standard_error_is": "from the 0.14 eV by which such a contact's cells usually scatter", "chemical_potentials_against_the_elements_eV": {"Ga": -0.45, "As": -0.45, "Nb": -1.11, "N": -1.11}, "cells": [{"contact_face": "(100)", "contact_strains_percent": [1.6, -4.2], "area_angstrom2": 113.7, "formula": "As70Ga70N72Nb72", "electron_barrier_eV": 0.64, "hole_barrier_eV": 0.58, "interface_energy_J_per_m2": 1.47, "k_mesh": [4, 2, 1], "largest_force_eV_per_angstrom": 0.202, "relaxation_settled": false, "thickest_mixed_layer_angstrom": 0.0, "contact_atoms": 144, "contact_atoms_over_3.6_angstrom_from_the_semiconductors": 98, "structure_from_the_learned_potential": {"lattice_angstrom": [[-8.019, 5.671, 0.0], [-4.01, -11.341, 0.0], [3.028, 0.891, 42.619]], "species": ["N", "N", "N", "N", "N", "N", "N", "N", "Nb", "N", "N", "N", "Nb", "Nb", "N", "Nb", "Nb", "Nb", "Nb", "Nb", "Nb", "Nb", "Nb", "Nb", "Nb", "N", "Nb", "Nb", "Nb", "Nb", "N", "N", "Nb", "Nb", "Nb", "N", "Nb", "N", "N", "N", "N", "N", "Nb", "N", "N", "N", "Nb", "Nb", "Ga", "As", "As", "As", "Ga", "Ga", "As", "Ga", "As", "Ga", "As", "As", "As", "Ga", "As", "As", "Ga", "Ga", "Ga", "Ga", "Ga", "Ga", "Ga", "Ga", "Ga", "As", "As", "As", "As", "As", "Ga", "As", "Ga", "As", "Ga", "As", "Ga", "As", "Ga", "As", "Ga", "As", "Ga", "As", "Ga", "As", "Ga", "As", "Ga", "As", "Ga", "As", "Ga", "As", "Ga", "As", "Ga", "As", "Ga", "As", "Ga", "As", "Ga", "As", "Ga", "As", "Ga", "As", "Ga", "As", "Ga", "As", "Ga", "As", "Ga", "As", "Ga", "As", "Ga", "As", "Ga", "As", "Ga", "As", "Ga", "As", "Ga", "As", "Ga", "As", "Ga", "As", "Ga", "As", "Ga", "As", "Ga", "As", "Ga", "As", "As", "As", "As", "As", "As", "Ga", "Ga", "Ga", "Ga", "Ga", "Ga", "Ga", "Ga", "Ga", "Ga", "As", "As", "As", "As", "As", "As", "As", "As", "As", "Ga", "Ga", "As", "Ga", "Ga", "Ga", "Ga", "Ga", "Ga", "As", "Ga", "As", "As", "Ga", "As", "As", "Nb", "Nb", "N", "N", "Nb", "N", "N", "N", "N", "N", "N", "N", "Nb", "Nb", "Nb", "N", "Nb", "N", "Nb", "Nb", "Nb", "Nb", "N", "Nb", "Nb", "Nb", "Nb", "Nb", "Nb", "Nb", "Nb", "Nb", "Nb", "N", "Nb", "Nb", "N", "N", "Nb", "N", "N", "N", "N", "N", "N", "N", "N", "N", "Nb", "Nb", "Nb", "Nb", "Nb", "Nb", "Nb", "Nb", "Nb", "Nb", "Nb", "Nb", "N", "N", "N", "N", "N", "N", "N", "N", "N", "N", "N", "N", "Nb", "Nb", "Nb", "Nb", "Nb", "Nb", "Nb", "Nb", "Nb", "Nb", "Nb", "Nb", "N", "N", "N", "N", "N", "N", "N", "N", "N", "N", "N", "N"], "cartesian_positions_angstrom": [[-3.805, -1.206, -17.038], [-5.816, 2.569, -17.041], [-7.82, -3.091, -16.814], [-3.032, 1.583, -17.02], [-5.818, -6.866, -17.074], [-7.008, -0.304, -17.025], [-9.793, 0.691, -16.898], [-1.019, -2.198, -17.006], [-7.787, -7.748, -17.092], [-9.032, -6.006, -16.907], [-5.033, -4.101, -17.037], [-11.839, -4.988, -17.033], [-7.016, -5.051, -17.009], [-9.006, -1.328, -17.018], [-3.016, -7.9, -16.88], [-9.803, -4.013, -17.01], [-5.021, -8.84, -16.914], [-5.824, -2.106, -16.862], [-7.014, 4.361, -16.866], [-3.833, -5.906, -16.956], [-4.999, 0.597, -16.825], [-3.015, -3.188, -16.903], [-7.82, 1.684, -16.791], [-1.838, -0.21, -16.834], [-1.973, -4.981, -14.868], [-7.806, -7.811, -14.915], [-5.999, 2.481, -14.797], [-2.772, 1.678, -14.827], [-4.962, -4.017, -14.858], [-3.93, -10.779, -14.855], [-8.934, -1.252, -14.864], [-6.789, 4.452, -14.746], [-0.813, -2.078, -14.766], [-3.945, -1.193, -14.77], [-6.955, -0.286, -14.772], [-4.85, -8.735, -14.789], [-8.719, -5.935, -14.777], [-5.968, -2.148, -14.738], [-6.86, -5.023, -14.803], [-9.877, -4.094, -14.826], [-3.991, -5.92, -14.772], [-1.934, -0.263, -14.648], [-2.909, -7.776, -14.724], [-4.894, 0.688, -14.64], [-2.91, -3.105, -14.696], [-7.987, 1.61, -14.596], [-7.953, -3.048, -14.166], [-5.858, -6.946, -14.055], [-5.923, 2.865, -12.119], [-7.58, -1.117, -12.158], [-8.017, -6.738, -12.136], [-8.001, 4.336, -12.067], [-5.982, -3.096, -12.058], [-6.312, -8.774, -12.086], [-4.062, -1.496, -12.06], [-9.71, -2.734, -12.078], [-4.09, -7.334, -12.028], [-1.975, -2.547, -11.562], [-1.985, -4.373, -10.011], [-5.971, 1.5, -10.045], [-10.003, -4.17, -10.073], [-4.027, -5.765, -10.083], [-5.978, -4.29, -9.963], [-2.119, 1.404, -9.98], [-4.088, -0.046, -10.044], [-8.059, 5.775, -10.068], [-7.909, 0.023, -9.986], [-8.008, -5.606, -10.007], [-1.99, -2.849, -8.019], [-6.015, 2.857, -8.009], [-10.024, -2.833, -8.019], [-5.979, -2.843, -7.996], [-6.042, -8.479, -7.998], [-8.019, 4.29, -8.061], [-7.994, -1.438, -8.023], [-4.0, -1.43, -8.02], [-4.007, -7.102, -8.022], [-8.037, -7.062, -8.028], [-4.01, 0.0, -6.015], [-6.015, -4.253, -6.015], [-8.019, -5.671, -6.015], [-6.015, 1.418, -6.015], [-4.01, -11.341, -6.015], [-2.005, -4.253, -6.015], [-4.01, -5.671, -6.015], [-2.005, 1.418, -6.015], [-8.019, 0.0, -6.015], [-10.024, -4.253, -6.015], [-6.015, -8.506, -4.01], [-4.01, -1.418, -4.01], [-6.015, -2.835, -4.01], [-8.019, -7.088, -4.01], [-10.024, -2.835, -4.01], [-8.019, 4.253, -4.01], [-2.005, -2.835, -4.01], [-4.01, -7.088, -4.01], [-6.015, 2.835, -4.01], [-8.019, -1.418, -4.01], [-4.01, -5.671, -2.005], [-2.005, 1.418, -2.005], [-4.01, 0.0, -2.005], [-6.015, -4.253, -2.005], [-8.019, 0.0, -2.005], [-10.024, -4.253, -2.005], [0.0, 0.0, -2.005], [-2.005, -4.253, -2.005], [-8.019, -5.671, -2.005], [-6.015, 1.418, -2.005], [-2.005, -2.835, 0.0], [-4.01, -7.088, 0.0], [-6.015, -8.506, 0.0], [-4.01, -1.418, 0.0], [-6.015, 2.835, 0.0], [-8.019, -1.418, 0.0], [-10.024, -2.835, 0.0], [-8.019, 4.253, 0.0], [-6.015, -2.835, 0.0], [-8.019, -7.088, 0.0], [0.0, 0.0, 2.005], [-2.005, -4.253, 2.005], [-4.01, -5.671, 2.005], [-6.015, -9.924, 2.005], [-8.019, -5.671, 2.005], [-6.015, 1.418, 2.005], [-8.019, 0.0, 2.005], [-10.024, -4.253, 2.005], [-4.01, 0.0, 2.005], [-6.015, -4.253, 2.005], [-10.024, -2.835, 4.01], [-8.019, 4.253, 4.01], [-2.005, -2.835, 4.01], [-4.01, -7.088, 4.01], [-6.015, -2.835, 4.01], [-8.019, -7.088, 4.01], [-6.015, 2.835, 4.01], [-8.019, -1.418, 4.01], [-6.015, -8.506, 4.01], [-4.01, -1.418, 4.01], [-8.019, 0.0, 6.015], [-10.024, -4.253, 6.015], [0.0, 0.0, 6.015], [-2.005, -4.253, 6.015], [-4.01, 0.0, 6.015], [-6.015, -4.253, 6.015], [-8.019, -5.671, 6.015], [-6.015, 1.418, 6.015], [-4.01, -5.671, 6.015], [-2.005, 1.418, 6.015], [-4.011, -1.44, 7.994], [-8.026, -1.421, 8.025], [-4.013, -7.089, 8.022], [-8.015, 4.242, 8.019], [-8.02, -7.085, 8.027], [-6.025, -2.837, 8.015], [-2.004, -2.846, 8.023], [-6.006, 2.83, 8.023], [-6.015, -8.508, 8.022], [-10.032, -2.844, 8.03], [-3.98, -0.025, 9.974], [-4.046, -5.646, 10.004], [-8.023, 0.003, 10.023], [-8.013, 5.645, 10.026], [-8.023, -5.653, 10.023], [-5.989, 1.389, 10.028], [-2.005, 1.393, 10.022], [-6.038, -4.229, 10.035], [-2.008, -4.273, 10.036], [-10.031, -4.23, 10.07], [-3.981, -1.461, 11.951], [-4.14, -7.116, 11.978], [-8.006, -1.35, 12.066], [-7.999, 4.128, 12.023], [-5.906, 2.847, 11.996], [-6.005, -2.781, 12.018], [-7.984, -7.005, 12.061], [-10.077, -2.742, 12.066], [-6.11, -8.563, 12.048], [-2.028, -2.93, 12.096], [-11.999, -5.382, 13.571], [-7.73, 0.068, 14.069], [-3.996, -0.268, 14.042], [-2.115, -4.53, 14.024], [-4.318, -5.958, 14.082], [-2.067, 1.328, 14.06], [-10.005, -4.152, 14.086], [-7.936, -5.649, 14.142], [-5.999, -3.915, 14.148], [-5.613, 1.7, 14.169], [-3.843, -4.17, 16.085], [-5.968, -0.265, 16.131], [-5.978, 4.386, 16.623], [-0.892, -0.321, 16.641], [-8.915, 0.671, 16.705], [-6.899, -7.875, 16.649], [-3.941, -8.823, 16.672], [-1.976, -3.129, 16.738], [-4.865, -2.207, 16.816], [-7.847, -1.304, 16.857], [-3.982, 0.624, 16.75], [-2.822, -5.982, 16.777], [-6.701, -3.15, 16.792], [-4.953, 2.485, 16.8], [-1.947, 1.573, 16.773], [-8.792, -4.115, 16.772], [-10.846, -4.979, 16.783], [-6.92, 1.508, 16.922], [-8.002, -6.084, 16.814], [-4.766, -6.877, 16.816], [-2.943, -1.223, 16.855], [-9.937, -2.341, 16.855], [-5.813, -5.035, 16.905], [-7.987, 3.47, 16.878], [-3.821, -8.766, 18.858], [-9.824, -6.884, 18.821], [-0.983, -0.397, 18.848], [-7.011, -7.974, 18.83], [-1.809, -3.113, 18.906], [-3.822, 0.677, 18.874], [-3.008, -6.044, 18.925], [-9.01, -4.198, 18.89], [-7.78, -1.223, 19.038], [-9.015, 0.562, 18.886], [-6.982, 1.454, 19.078], [-4.985, -2.275, 19.034], [-9.811, -2.198, 19.032], [-2.996, -1.304, 19.046], [-5.778, -4.977, 19.086], [-7.011, -3.219, 18.922], [-7.782, 3.471, 18.959], [-11.029, -5.084, 19.008], [-5.037, -6.986, 18.962], [-7.813, -5.991, 19.051], [-3.8, -4.077, 18.946], [-5.0, 2.476, 19.063], [-5.795, -0.312, 18.918], [-5.805, -9.767, 19.041], [-10.815, -5.001, 21.282], [-7.991, -6.081, 21.313], [-4.791, -6.878, 21.134], [-7.996, 3.357, 21.149], [-4.818, 2.574, 21.33], [-1.978, 1.484, 21.283], [-8.799, 0.678, 21.112], [-5.982, -0.412, 21.124], [-2.794, -1.205, 21.339], [-9.998, -2.288, 21.299], [-6.804, -3.102, 21.096], [-3.998, -4.183, 21.143], [-2.759, -5.969, 21.143], [-8.005, -1.308, 21.322], [-4.788, -2.202, 21.323], [-4.0, -8.874, 21.154], [-8.793, -4.089, 21.128], [-6.017, -5.098, 21.336], [-0.772, -0.317, 21.13], [-6.011, 4.361, 21.098], [-6.799, -7.879, 21.092], [-2.017, -3.205, 21.147], [-6.787, 1.572, 21.365], [-4.0, 0.585, 21.123], [-5.812, 4.455, 23.327], [-6.981, -7.974, 23.311], [-3.78, -8.784, 23.39], [-6.972, 1.476, 23.58], [-3.806, 0.688, 23.322], [-0.982, -0.392, 23.356], [-7.79, -1.207, 23.532], [-4.977, -2.301, 23.557], [-1.791, -3.067, 23.331], [-8.992, -4.183, 23.326], [-5.792, -4.996, 23.533], [-2.987, -6.083, 23.355], [-9.767, -2.187, 23.483], [-6.999, -3.2, 23.321], [-3.769, -4.09, 23.356], [-11.016, -5.099, 23.499], [-7.794, -5.987, 23.515], [-5.017, -6.999, 23.303], [-7.786, 3.468, 23.396], [-4.992, 2.482, 23.558], [-1.776, 1.581, 23.506], [-8.998, 0.602, 23.351], [-5.772, -0.311, 23.344], [-3.011, -1.3, 23.527]]}, "structure_relaxed_in_r2scan": {"lattice_angstrom": [[-8.019, 5.671, 0.0], [-4.01, -11.341, 0.0], [3.031, 1.045, 42.577]], "species": ["N", "N", "N", "N", "N", "N", "N", "N", "Nb", "N", "N", "N", "Nb", "Nb", "N", "Nb", "Nb", "Nb", "Nb", "Nb", "Nb", "Nb", "Nb", "Nb", "Nb", "N", "Nb", "Nb", "Nb", "Nb", "N", "N", "Nb", "Nb", "Nb", "N", "Nb", "N", "N", "N", "N", "N", "Nb", "N", "N", "N", "Nb", "Nb", "Ga", "As", "As", "As", "Ga", "Ga", "As", "Ga", "As", "Ga", "As", "As", "As", "Ga", "As", "As", "Ga", "Ga", "Ga", "Ga", "Ga", "Ga", "Ga", "Ga", "Ga", "As", "As", "As", "As", "As", "Ga", "As", "Ga", "As", "Ga", "As", "Ga", "As", "Ga", "As", "Ga", "As", "Ga", "As", "Ga", "As", "Ga", "As", "Ga", "As", "Ga", "As", "Ga", "As", "Ga", "As", "Ga", "As", "Ga", "As", "Ga", "As", "Ga", "As", "Ga", "As", "Ga", "As", "Ga", "As", "Ga", "As", "Ga", "As", "Ga", "As", "Ga", "As", "Ga", "As", "Ga", "As", "Ga", "As", "Ga", "As", "Ga", "As", "Ga", "As", "Ga", "As", "Ga", "As", "Ga", "As", "Ga", "As", "Ga", "As", "As", "As", "As", "As", "As", "Ga", "Ga", "Ga", "Ga", "Ga", "Ga", "Ga", "Ga", "Ga", "Ga", "As", "As", "As", "As", "As", "As", "As", "As", "As", "Ga", "Ga", "As", "Ga", "Ga", "Ga", "Ga", "Ga", "Ga", "As", "Ga", "As", "As", "Ga", "As", "As", "Nb", "Nb", "N", "N", "Nb", "N", "N", "N", "N", "N", "N", "N", "Nb", "Nb", "Nb", "N", "Nb", "N", "Nb", "Nb", "Nb", "Nb", "N", "Nb", "Nb", "Nb", "Nb", "Nb", "Nb", "Nb", "Nb", "Nb", "Nb", "N", "Nb", "Nb", "N", "N", "Nb", "N", "N", "N", "N", "N", "N", "N", "N", "N", "Nb", "Nb", "Nb", "Nb", "Nb", "Nb", "Nb", "Nb", "Nb", "Nb", "Nb", "Nb", "N", "N", "N", "N", "N", "N", "N", "N", "N", "N", "N", "N", "Nb", "Nb", "Nb", "Nb", "Nb", "Nb", "Nb", "Nb", "Nb", "Nb", "Nb", "Nb", "N", "N", "N", "N", "N", "N", "N", "N", "N", "N", "N", "N"], "cartesian_positions_angstrom": [[-3.95, -1.337, -16.978], [-5.849, 2.502, -17.045], [-7.875, -3.225, -16.743], [-3.074, 1.439, -17.04], [-5.859, -6.921, -16.73], [-7.053, -0.375, -17.006], [-9.803, 0.528, -16.902], [-1.087, -2.277, -16.995], [-7.8, -7.924, -17.059], [-9.009, -6.092, -16.937], [-5.013, -4.141, -17.056], [-11.932, -5.097, -16.961], [-6.959, -5.086, -16.923], [-9.0, -1.489, -17.017], [-3.069, -7.952, -16.921], [-9.867, -4.085, -16.996], [-5.087, -8.914, -16.835], [-5.959, -2.243, -16.802], [-7.087, 4.235, -16.851], [-3.891, -5.933, -16.928], [-5.071, 0.526, -16.736], [-3.028, -3.328, -16.889], [-7.87, 1.628, -16.831], [-1.958, -0.329, -16.776], [-1.929, -4.99, -14.88], [-7.872, -7.9, -14.858], [-6.051, 2.303, -14.744], [-2.758, 1.7, -14.72], [-5.174, -4.091, -14.709], [-4.019, -10.988, -14.737], [-9.008, -1.369, -14.864], [-6.779, 4.328, -14.78], [-0.891, -2.161, -14.764], [-3.932, -1.163, -14.702], [-6.938, -0.413, -14.757], [-4.851, -8.87, -14.665], [-8.779, -6.009, -14.793], [-6.006, -2.238, -14.668], [-6.993, -5.023, -14.687], [-9.945, -4.204, -14.798], [-3.976, -5.971, -14.816], [-2.016, -0.326, -14.537], [-3.016, -7.953, -14.75], [-4.878, 0.64, -14.521], [-2.989, -3.187, -14.711], [-8.015, 1.52, -14.574], [-8.139, -3.081, -14.072], [-5.894, -6.987, -14.177], [-5.944, 2.884, -12.141], [-7.55, -1.315, -12.15], [-7.998, -6.775, -12.13], [-7.92, 4.503, -12.112], [-5.796, -3.19, -12.074], [-6.351, -8.77, -12.067], [-4.019, -1.455, -12.006], [-9.819, -2.9, -12.037], [-4.175, -7.329, -12.051], [-1.895, -2.447, -11.595], [-1.968, -4.349, -10.086], [-6.016, 1.495, -10.066], [-10.024, -4.211, -9.99], [-4.038, -5.762, -10.112], [-5.97, -4.292, -9.93], [-2.115, 1.423, -9.951], [-4.091, -0.009, -10.02], [-8.087, 5.763, -10.001], [-7.935, -0.031, -10.05], [-7.995, -5.615, -10.011], [-2.0, -2.866, -8.044], [-6.021, 2.837, -8.024], [-10.02, -2.81, -7.991], [-5.98, -2.833, -7.99], [-6.034, -8.458, -7.988], [-8.03, 4.265, -8.037], [-7.992, -1.425, -8.026], [-4.001, -1.425, -8.016], [-3.996, -7.083, -8.027], [-8.044, -7.068, -8.024], [-4.01, 0.0, -6.015], [-6.015, -4.253, -6.015], [-8.019, -5.671, -6.015], [-6.015, 1.418, -6.015], [-4.01, -11.341, -6.015], [-2.005, -4.253, -6.015], [-4.01, -5.671, -6.015], [-2.005, 1.418, -6.015], [-8.019, 0.0, -6.015], [-10.024, -4.253, -6.015], [-6.015, -8.506, -4.01], [-4.01, -1.418, -4.01], [-6.015, -2.835, -4.01], [-8.019, -7.088, -4.01], [-10.024, -2.835, -4.01], [-8.019, 4.253, -4.01], [-2.005, -2.835, -4.01], [-4.01, -7.088, -4.01], [-6.015, 2.835, -4.01], [-8.019, -1.418, -4.01], [-4.01, -5.671, -2.005], [-2.005, 1.418, -2.005], [-4.01, 0.0, -2.005], [-6.015, -4.253, -2.005], [-8.019, 0.0, -2.005], [-10.024, -4.253, -2.005], [0.0, 0.0, -2.005], [-2.005, -4.253, -2.005], [-8.019, -5.671, -2.005], [-6.015, 1.418, -2.005], [-2.005, -2.835, 0.0], [-4.01, -7.088, 0.0], [-6.015, -8.506, 0.0], [-4.01, -1.418, 0.0], [-6.015, 2.835, 0.0], [-8.019, -1.418, 0.0], [-10.024, -2.835, 0.0], [-8.019, 4.253, 0.0], [-6.015, -2.835, 0.0], [-8.019, -7.088, 0.0], [0.0, 0.0, 2.005], [-2.005, -4.253, 2.005], [-4.01, -5.671, 2.005], [-6.015, -9.924, 2.005], [-8.019, -5.671, 2.005], [-6.015, 1.418, 2.005], [-8.019, 0.0, 2.005], [-10.024, -4.253, 2.005], [-4.01, 0.0, 2.005], [-6.015, -4.253, 2.005], [-10.024, -2.835, 4.01], [-8.019, 4.253, 4.01], [-2.005, -2.835, 4.01], [-4.01, -7.088, 4.01], [-6.015, -2.835, 4.01], [-8.019, -7.088, 4.01], [-6.015, 2.835, 4.01], [-8.019, -1.418, 4.01], [-6.015, -8.506, 4.01], [-4.01, -1.418, 4.01], [-8.019, 0.0, 6.015], [-10.024, -4.253, 6.015], [0.0, 0.0, 6.015], [-2.005, -4.253, 6.015], [-4.01, 0.0, 6.015], [-6.015, -4.253, 6.015], [-8.019, -5.671, 6.015], [-6.015, 1.418, 6.015], [-4.01, -5.671, 6.015], [-2.005, 1.418, 6.015], [-4.018, -1.439, 7.987], [-8.029, -1.425, 8.009], [-4.014, -7.086, 8.013], [-8.015, 4.238, 8.023], [-8.017, -7.087, 8.02], [-6.028, -2.84, 8.016], [-2.008, -2.841, 8.026], [-6.001, 2.828, 8.031], [-6.01, -8.51, 8.021], [-10.039, -2.846, 8.027], [-3.977, -0.029, 9.977], [-4.036, -5.627, 9.988], [-8.015, 0.018, 9.99], [-8.023, 5.624, 10.052], [-8.034, -5.667, 10.026], [-5.982, 1.395, 10.039], [-2.006, 1.391, 10.013], [-6.044, -4.238, 10.025], [-1.997, -4.26, 10.033], [-10.047, -4.248, 10.052], [-3.963, -1.454, 11.949], [-4.145, -7.097, 11.941], [-8.018, -1.375, 11.996], [-7.996, 4.129, 12.094], [-5.931, 2.796, 12.063], [-5.987, -2.775, 11.998], [-8.028, -7.013, 12.063], [-10.101, -2.734, 12.006], [-6.116, -8.534, 12.012], [-2.046, -2.955, 12.128], [-11.937, -5.307, 13.59], [-7.74, -0.106, 14.065], [-3.812, -0.336, 14.095], [-2.182, -4.603, 14.016], [-4.383, -5.98, 14.07], [-2.019, 1.382, 14.011], [-9.96, -4.017, 14.09], [-7.964, -5.606, 14.122], [-6.002, -3.918, 14.125], [-5.514, 1.562, 14.189], [-3.911, -4.103, 16.069], [-6.121, -0.197, 16.137], [-6.052, 4.431, 16.582], [-0.973, -0.256, 16.689], [-9.018, 0.737, 16.729], [-6.904, -7.807, 16.474], [-4.002, -8.779, 16.588], [-2.078, -3.081, 16.626], [-4.98, -2.152, 16.725], [-7.956, -1.251, 16.838], [-4.007, 0.66, 16.761], [-2.97, -5.91, 16.825], [-6.815, -3.093, 16.75], [-4.941, 2.566, 16.753], [-1.938, 1.716, 16.696], [-8.791, -4.08, 16.753], [-10.87, -4.921, 16.749], [-6.986, 1.554, 16.902], [-8.026, -6.098, 16.742], [-4.88, -6.827, 16.754], [-3.126, -1.247, 16.726], [-10.036, -2.358, 16.801], [-5.89, -4.996, 16.856], [-8.046, 3.504, 16.874], [-3.925, -8.749, 18.838], [-9.895, -6.824, 18.809], [-1.011, -0.406, 18.834], [-7.076, -7.901, 18.712], [-1.896, -3.013, 18.77], [-3.952, 0.749, 18.851], [-3.095, -5.958, 19.013], [-9.094, -4.143, 18.844], [-7.843, -1.156, 18.996], [-9.086, 0.637, 18.927], [-7.025, 1.452, 19.07], [-4.971, -2.182, 18.963], [-9.903, -2.131, 18.981], [-3.015, -1.19, 19.0], [-5.828, -4.958, 19.044], [-7.028, -3.157, 18.936], [-7.819, 3.463, 18.976], [-11.096, -5.032, 18.994], [-5.111, -6.959, 18.905], [-7.88, -5.922, 19.032], [-3.881, -4.005, 18.795], [-5.076, 2.561, 19.022], [-5.857, -0.281, 18.79], [-5.932, -9.748, 18.967], [-10.903, -4.918, 21.274], [-8.026, -6.034, 21.296], [-4.882, -6.844, 21.036], [-8.065, 3.43, 21.176], [-4.869, 2.611, 21.317], [-2.036, 1.607, 21.29], [-8.901, 0.762, 21.17], [-6.025, -0.368, 21.046], [-2.856, -1.191, 21.325], [-10.071, -2.265, 21.218], [-6.849, -3.045, 21.115], [-4.039, -4.1, 21.035], [-2.897, -5.931, 21.289], [-8.079, -1.246, 21.249], [-4.856, -2.152, 21.264], [-4.077, -8.81, 21.086], [-8.85, -4.051, 21.11], [-6.039, -5.033, 21.292], [-0.883, -0.237, 21.093], [-6.05, 4.429, 21.089], [-6.892, -7.817, 21.012], [-2.075, -3.137, 21.016], [-6.861, 1.617, 21.334], [-4.018, 0.622, 21.094], [-5.886, 4.532, 23.296], [-7.018, -7.899, 23.265], [-3.903, -8.777, 23.311], [-7.044, 1.527, 23.56], [-3.881, 0.714, 23.273], [-1.061, -0.289, 23.306], [-7.875, -1.135, 23.431], [-5.013, -2.222, 23.573], [-1.85, -3.062, 23.214], [-9.053, -4.159, 23.291], [-5.837, -4.982, 23.482], [-3.073, -5.987, 23.576], [-9.915, -2.162, 23.45], [-7.038, -3.143, 23.329], [-3.866, -4.02, 23.351], [-11.073, -5.045, 23.512], [-7.845, -5.935, 23.491], [-5.035, -6.943, 23.256], [-7.886, 3.536, 23.404], [-5.034, 2.541, 23.523], [-1.901, 1.647, 23.539], [-9.079, 0.639, 23.373], [-5.858, -0.269, 23.29], [-3.027, -1.257, 23.519]]}}, {"contact_face": "(100)", "contact_strains_percent": [5.0, -1.0], "area_angstrom2": 90.9, "formula": "As60Ga60N54Nb54", "electron_barrier_eV": 0.89, "hole_barrier_eV": 0.34, "interface_energy_J_per_m2": 1.44, "rough_electron_barriers_at_the_semiconductors_upper_and_lower_faces_from_the_field_in_its_middle_eV": [0.99, 0.79], "k_mesh": [4, 4, 1], "largest_force_eV_per_angstrom": 0.131, "relaxation_settled": false, "thickest_mixed_layer_angstrom": 0.0, "contact_atoms": 108, "contact_atoms_over_3.6_angstrom_from_the_semiconductors": 76, "structure_from_the_learned_potential": {"lattice_angstrom": [[8.019, 5.671, 0.0], [-8.019, 5.671, 0.0], [2.695, 0.921, 44.28]], "species": ["N", "N", "N", "N", "N", "N", "N", "N", "N", "Nb", "Nb", "Nb", "Nb", "Nb", "Nb", "Nb", "Nb", "Nb", "Nb", "Nb", "N", "Nb", "Nb", "Nb", "Nb", "Nb", "Nb", "N", "N", "N", "Nb", "N", "N", "N", "N", "N", "As", "Ga", "As", "As", "As", "Ga", "Ga", "Ga", "Ga", "Ga", "As", "Ga", "As", "Ga", "As", "As", "As", "As", "As", "As", "Ga", "Ga", "Ga", "Ga", "Ga", "Ga", "Ga", "Ga", "As", "As", "As", "As", "Ga", "As", "Ga", "As", "Ga", "As", "Ga", "As", "Ga", "As", "Ga", "As", "Ga", "As", "Ga", "As", "Ga", "As", "Ga", "As", "Ga", "As", "Ga", "As", "Ga", "As", "Ga", "As", "Ga", "As", "Ga", "As", "Ga", "As", "Ga", "As", "Ga", "As", "Ga", "As", "Ga", "As", "Ga", "As", "Ga", "As", "Ga", "As", "Ga", "As", "Ga", "As", "Ga", "As", "Ga", "As", "As", "As", "As", "As", "Ga", "Ga", "Ga", "Ga", "Ga", "Ga", "Ga", "Ga", "As", "As", "As", "As", "As", "As", "Ga", "As", "Ga", "As", "Ga", "Ga", "Ga", "Ga", "Ga", "As", "As", "As", "Ga", "As", "N", "N", "N", "N", "N", "N", "N", "Nb", "N", "Nb", "Nb", "Nb", "Nb", "Nb", "Nb", "N", "Nb", "Nb", "Nb", "Nb", "Nb", "Nb", "Nb", "Nb", "Nb", "Nb", "Nb", "N", "N", "N", "N", "N", "N", "N", "N", "N", "Nb", "Nb", "Nb", "Nb", "Nb", "Nb", "Nb", "Nb", "Nb", "N", "N", "N", "N", "N", "N", "N", "N", "N", "Nb", "Nb", "Nb", "Nb", "Nb", "Nb", "Nb", "Nb", "Nb", "N", "N", "N", "N", "N", "N", "N", "N", "N"], "cartesian_positions_angstrom": [[-6.594, 6.74, -18.893], [-2.067, 7.43, -18.87], [0.414, 5.491, -18.835], [2.494, 8.077, -18.881], [-0.266, 9.918, -18.907], [-4.003, 5.048, -18.791], [4.895, 6.268, -18.824], [3.36, 3.806, -18.84], [-1.072, 2.954, -18.8], [-1.783, 5.094, -18.884], [7.159, 6.398, -18.877], [2.616, 5.918, -18.864], [-4.435, 7.281, -18.852], [1.876, 10.158, -18.782], [-3.347, 2.847, -18.866], [0.256, 7.741, -18.823], [1.174, 3.331, -18.801], [-2.435, 9.775, -18.784], [3.211, 3.717, -16.781], [0.614, 5.511, -16.74], [-0.637, 0.83, -16.772], [-3.793, 4.758, -16.718], [-2.158, 7.686, -16.726], [-0.251, 10.024, -16.723], [2.173, 8.021, -16.715], [-6.366, 7.035, -16.702], [-1.318, 2.926, -16.703], [2.748, 5.883, -16.721], [-1.707, 5.143, -16.731], [-4.242, 7.226, -16.698], [5.154, 6.219, -16.672], [1.954, 10.288, -16.664], [0.044, 7.771, -16.654], [4.507, 8.392, -16.664], [0.995, 3.401, -16.612], [-2.522, 9.735, -16.57], [6.247, 7.235, -14.136], [-0.026, 11.064, -14.106], [-2.032, 7.134, -14.063], [2.037, 7.314, -14.059], [-6.06, 6.964, -14.038], [-3.994, 5.587, -14.023], [0.033, 5.792, -13.966], [4.086, 5.985, -13.907], [2.0, 2.837, -12.138], [-1.997, 8.504, -12.048], [4.031, 4.284, -12.117], [-2.024, 2.865, -12.022], [0.009, 4.264, -12.058], [1.99, 8.549, -11.956], [-4.013, 4.253, -11.977], [-0.019, 9.915, -11.953], [-5.996, 7.123, -10.064], [-2.009, 7.088, -10.03], [6.018, 7.084, -10.034], [2.008, 7.066, -10.01], [4.013, 5.653, -10.053], [-0.003, 5.66, -10.03], [0.018, 11.368, -10.01], [-4.007, 5.681, -10.004], [2.009, 2.833, -8.034], [-1.998, 8.505, -8.028], [-2.01, 2.833, -8.026], [2.006, 8.5, -8.02], [4.016, 4.252, -8.029], [-0.002, 4.247, -8.018], [0.008, 9.929, -8.014], [-4.013, 4.252, -8.008], [-4.01, 5.671, -6.015], [2.005, 7.088, -6.015], [0.0, 0.0, -6.015], [-2.005, 7.088, -6.015], [0.0, 5.671, -6.015], [-2.005, 1.418, -6.015], [4.01, 5.671, -6.015], [2.005, 1.418, -6.015], [-2.005, 8.506, -4.01], [-4.01, 4.253, -4.01], [2.005, 2.835, -4.01], [0.0, 9.924, -4.01], [2.005, 8.506, -4.01], [0.0, 4.253, -4.01], [-2.005, 2.835, -4.01], [4.01, 4.253, -4.01], [-8.019, 5.671, -2.005], [-2.005, 7.088, -2.005], [4.01, 5.671, -2.005], [2.005, 1.418, -2.005], [-4.01, 5.671, -2.005], [2.005, 7.088, -2.005], [0.0, 5.671, -2.005], [6.015, 7.088, -2.005], [2.005, 2.835, 0.0], [0.0, 9.924, 0.0], [-2.005, 2.835, 0.0], [4.01, 4.253, 0.0], [-2.005, 8.506, 0.0], [-4.01, 4.253, 0.0], [2.005, 8.506, 0.0], [0.0, 4.253, 0.0], [4.01, 5.671, 2.005], [-6.015, 7.088, 2.005], [0.0, 5.671, 2.005], [-2.005, 1.418, 2.005], [0.0, 0.0, 2.005], [-2.005, 7.088, 2.005], [-4.01, 5.671, 2.005], [2.005, 7.088, 2.005], [-2.005, 2.835, 4.01], [4.01, 4.253, 4.01], [2.005, 8.506, 4.01], [0.0, 4.253, 4.01], [2.005, 2.835, 4.01], [0.0, 9.924, 4.01], [-2.005, 8.506, 4.01], [-4.01, 4.253, 4.01], [0.0, 5.671, 6.015], [-2.005, 1.418, 6.015], [-4.01, 5.671, 6.015], [2.005, 7.088, 6.015], [4.01, 5.671, 6.015], [-6.015, 7.088, 6.015], [0.0, 0.0, 6.015], [-2.005, 7.088, 6.015], [-0.007, 9.922, 8.009], [4.014, 4.257, 8.014], [-4.016, 4.246, 8.02], [0.002, 4.249, 8.026], [-2.007, 8.499, 8.022], [1.996, 8.503, 8.026], [2.009, 2.833, 8.027], [-2.005, 2.832, 8.035], [-0.003, 11.35, 10.006], [4.02, 5.696, 10.012], [-4.019, 5.661, 10.03], [-0.005, 5.651, 10.046], [-2.008, 7.067, 10.013], [2.001, 7.082, 10.032], [-6.024, 7.09, 10.03], [6.025, 7.12, 10.065], [3.987, 4.247, 11.96], [-0.014, 9.923, 11.978], [-2.028, 8.547, 11.964], [-4.014, 4.264, 12.057], [1.974, 8.534, 12.018], [0.004, 4.276, 12.104], [2.008, 2.836, 12.048], [-2.03, 2.83, 12.141], [0.065, 6.001, 13.857], [-3.991, 5.775, 13.982], [0.011, 11.243, 14.034], [5.966, 6.961, 14.047], [-1.985, 7.306, 14.066], [-6.05, 7.128, 14.046], [3.975, 5.377, 14.124], [2.223, 7.216, 14.122], [1.464, 4.066, 16.534], [-3.011, 3.384, 16.639], [-3.972, 7.76, 16.642], [0.453, 8.385, 16.63], [5.934, 4.594, 16.704], [-0.244, 1.491, 16.698], [-1.282, 5.857, 16.741], [1.107, 6.249, 16.672], [-5.727, 5.153, 16.728], [2.65, 8.575, 16.703], [5.639, 7.011, 16.719], [-1.851, 8.043, 16.719], [3.721, 4.319, 16.73], [1.85, 1.98, 16.713], [0.197, 10.438, 16.737], [3.344, 6.498, 16.789], [-3.402, 5.468, 16.745], [-0.767, 3.67, 16.758], [1.549, 4.011, 18.736], [-3.794, 7.81, 18.816], [-2.833, 3.355, 18.833], [0.705, 8.407, 18.815], [5.835, 4.44, 18.841], [-0.403, 1.577, 18.842], [-1.369, 5.804, 18.884], [3.096, 6.485, 18.884], [-5.799, 5.077, 18.856], [2.968, 8.674, 18.829], [-0.631, 3.748, 18.806], [0.866, 6.177, 18.824], [0.006, 10.636, 18.857], [3.677, 4.311, 18.917], [-3.599, 5.546, 18.826], [-1.528, 8.004, 18.87], [1.91, 1.726, 18.872], [5.414, 6.749, 18.89], [-3.33, 5.62, 20.997], [-1.809, 8.075, 21.049], [0.233, 10.692, 21.064], [-0.861, 3.617, 20.945], [1.113, 6.285, 21.016], [2.7, 8.56, 21.033], [1.798, 1.633, 21.082], [3.848, 4.149, 21.115], [5.498, 6.956, 21.057], [-0.372, 1.471, 21.077], [1.453, 3.944, 21.056], [3.35, 6.377, 21.094], [-5.535, 5.138, 21.061], [-4.034, 7.672, 21.028], [5.99, 4.675, 21.085], [-3.118, 3.421, 21.061], [-1.108, 5.869, 21.131], [0.426, 8.451, 21.037], [-1.058, 5.794, 23.333], [0.656, 8.22, 23.184], [-5.783, 5.356, 23.185], [1.36, 3.946, 23.305], [3.322, 6.63, 23.26], [-3.071, 3.209, 23.232], [-3.736, 7.85, 23.2], [5.867, 4.445, 23.273], [-0.142, 1.391, 23.246], [2.067, 1.864, 23.219], [3.604, 4.367, 23.256], [5.608, 6.696, 23.213], [-3.381, 5.545, 23.208], [-1.525, 7.956, 23.221], [0.099, 10.462, 23.254], [-0.833, 3.56, 23.158], [1.164, 6.087, 23.172], [2.751, 8.826, 23.217]]}, "structure_relaxed_in_r2scan": {"lattice_angstrom": [[8.019, 5.671, 0.0], [-8.019, 5.671, 0.0], [2.438, 0.787, 44.296]], "species": ["N", "N", "N", "N", "N", "N", "N", "N", "N", "Nb", "Nb", "Nb", "Nb", "Nb", "Nb", "Nb", "Nb", "Nb", "Nb", "Nb", "N", "Nb", "Nb", "Nb", "Nb", "Nb", "Nb", "N", "N", "N", "Nb", "N", "N", "N", "N", "N", "As", "Ga", "As", "As", "As", "Ga", "Ga", "Ga", "Ga", "Ga", "As", "Ga", "As", "Ga", "As", "As", "As", "As", "As", "As", "Ga", "Ga", "Ga", "Ga", "Ga", "Ga", "Ga", "Ga", "As", "As", "As", "As", "Ga", "As", "Ga", "As", "Ga", "As", "Ga", "As", "Ga", "As", "Ga", "As", "Ga", "As", "Ga", "As", "Ga", "As", "Ga", "As", "Ga", "As", "Ga", "As", "Ga", "As", "Ga", "As", "Ga", "As", "Ga", "As", "Ga", "As", "Ga", "As", "Ga", "As", "Ga", "As", "Ga", "As", "Ga", "As", "Ga", "As", "Ga", "As", "Ga", "As", "Ga", "As", "Ga", "As", "Ga", "As", "As", "As", "As", "As", "Ga", "Ga", "Ga", "Ga", "Ga", "Ga", "Ga", "Ga", "As", "As", "As", "As", "As", "As", "Ga", "As", "Ga", "As", "Ga", "Ga", "Ga", "Ga", "Ga", "As", "As", "As", "Ga", "As", "N", "N", "N", "N", "N", "N", "N", "Nb", "N", "Nb", "Nb", "Nb", "Nb", "Nb", "Nb", "N", "Nb", "Nb", "Nb", "Nb", "Nb", "Nb", "Nb", "Nb", "Nb", "Nb", "Nb", "N", "N", "N", "N", "N", "N", "N", "N", "N", "Nb", "Nb", "Nb", "Nb", "Nb", "Nb", "Nb", "Nb", "Nb", "N", "N", "N", "N", "N", "N", "N", "N", "N", "Nb", "Nb", "Nb", "Nb", "Nb", "Nb", "Nb", "Nb", "Nb", "N", "N", "N", "N", "N", "N", "N", "N", "N"], "cartesian_positions_angstrom": [[-6.382, 6.853, -18.92], [-1.914, 7.563, -18.884], [0.613, 5.614, -18.874], [2.65, 8.213, -18.956], [-0.007, 10.037, -18.975], [-3.835, 5.214, -18.851], [5.108, 6.401, -18.9], [3.517, 3.968, -18.851], [-0.928, 3.09, -18.836], [-1.639, 5.277, -18.923], [7.389, 6.491, -18.914], [2.8, 6.097, -18.864], [-4.27, 7.435, -18.984], [2.116, 10.256, -18.802], [-3.177, 3.036, -18.972], [0.368, 7.902, -18.796], [1.288, 3.421, -18.742], [-2.231, 9.881, -18.811], [3.303, 3.794, -16.821], [0.83, 5.613, -16.802], [-0.43, 0.914, -16.787], [-3.561, 4.851, -16.78], [-1.915, 7.821, -16.721], [-0.19, 10.089, -16.737], [2.252, 8.085, -16.75], [-6.308, 7.216, -16.691], [-1.083, 2.971, -16.754], [3.022, 5.994, -16.698], [-1.522, 5.269, -16.753], [-4.144, 7.343, -16.824], [5.291, 6.352, -16.821], [2.054, 10.392, -16.788], [0.158, 7.848, -16.603], [4.699, 8.515, -16.776], [1.081, 3.553, -16.474], [-2.473, 9.879, -16.571], [6.204, 7.172, -14.125], [0.002, 11.058, -14.155], [-2.102, 7.174, -14.046], [2.019, 7.266, -14.096], [-6.025, 6.929, -14.053], [-3.988, 5.505, -14.146], [-0.053, 6.01, -13.653], [4.085, 6.073, -13.661], [1.996, 2.782, -12.16], [-1.973, 8.53, -12.014], [4.007, 4.246, -12.058], [-2.048, 2.845, -12.032], [0.002, 4.231, -12.025], [1.98, 8.558, -11.942], [-4.018, 4.258, -12.022], [-0.008, 9.941, -11.967], [-6.004, 7.123, -10.063], [-2.023, 7.082, -10.028], [6.02, 7.085, -10.03], [1.997, 7.068, -10.005], [4.011, 5.666, -10.014], [-0.015, 5.664, -9.993], [0.02, 11.365, -10.001], [-4.026, 5.667, -10.022], [2.011, 2.829, -8.031], [-1.997, 8.5, -8.021], [-2.021, 2.833, -8.02], [2.001, 8.508, -8.009], [4.017, 4.246, -8.018], [-0.004, 4.236, -8.008], [0.001, 9.929, -8.012], [-4.019, 4.255, -8.015], [-4.01, 5.671, -6.015], [2.005, 7.088, -6.015], [0.0, 0.0, -6.015], [-2.005, 7.088, -6.015], [0.0, 5.671, -6.015], [-2.005, 1.418, -6.015], [4.01, 5.671, -6.015], [2.005, 1.418, -6.015], [-2.005, 8.506, -4.01], [-4.01, 4.253, -4.01], [2.005, 2.835, -4.01], [0.0, 9.924, -4.01], [2.005, 8.506, -4.01], [0.0, 4.253, -4.01], [-2.005, 2.835, -4.01], [4.01, 4.253, -4.01], [-8.019, 5.671, -2.005], [-2.005, 7.088, -2.005], [4.01, 5.671, -2.005], [2.005, 1.418, -2.005], [-4.01, 5.671, -2.005], [2.005, 7.088, -2.005], [0.0, 5.671, -2.005], [6.015, 7.088, -2.005], [2.005, 2.835, 0.0], [0.0, 9.924, 0.0], [-2.005, 2.835, 0.0], [4.01, 4.253, 0.0], [-2.005, 8.506, 0.0], [-4.01, 4.253, 0.0], [2.005, 8.506, 0.0], [0.0, 4.253, 0.0], [4.01, 5.671, 2.005], [-6.015, 7.088, 2.005], [0.0, 5.671, 2.005], [-2.005, 1.418, 2.005], [0.0, 0.0, 2.005], [-2.005, 7.088, 2.005], [-4.01, 5.671, 2.005], [2.005, 7.088, 2.005], [-2.005, 2.835, 4.01], [4.01, 4.253, 4.01], [2.005, 8.506, 4.01], [0.0, 4.253, 4.01], [2.005, 2.835, 4.01], [0.0, 9.924, 4.01], [-2.005, 8.506, 4.01], [-4.01, 4.253, 4.01], [0.0, 5.671, 6.015], [-2.005, 1.418, 6.015], [-4.01, 5.671, 6.015], [2.005, 7.088, 6.015], [4.01, 5.671, 6.015], [-6.015, 7.088, 6.015], [0.0, 0.0, 6.015], [-2.005, 7.088, 6.015], [-0.011, 9.931, 8.012], [4.019, 4.265, 8.013], [-4.014, 4.249, 8.018], [0.009, 4.248, 8.017], [-2.008, 8.506, 8.013], [1.993, 8.515, 8.015], [2.02, 2.84, 8.02], [-2.003, 2.837, 8.029], [0.005, 11.361, 10.007], [4.026, 5.698, 10.008], [-4.023, 5.665, 10.024], [-0.005, 5.662, 10.018], [-2.01, 7.072, 10.003], [2.006, 7.081, 10.012], [-6.019, 7.101, 10.024], [6.027, 7.121, 10.054], [4.007, 4.257, 11.968], [0.011, 9.926, 11.976], [-2.005, 8.563, 11.941], [-4.019, 4.258, 12.05], [1.989, 8.52, 11.997], [-0.001, 4.259, 12.073], [2.027, 2.847, 12.037], [-2.044, 2.823, 12.125], [0.038, 6.105, 13.671], [-4.022, 5.745, 14.007], [0.048, 11.212, 14.06], [6.015, 6.944, 14.027], [-2.025, 7.287, 14.02], [-6.067, 7.112, 14.016], [3.987, 5.387, 14.15], [2.193, 7.178, 14.125], [1.383, 4.005, 16.621], [-3.127, 3.27, 16.5], [-3.943, 7.632, 16.56], [0.358, 8.31, 16.566], [5.953, 4.556, 16.651], [-0.278, 1.401, 16.823], [-1.32, 5.738, 16.722], [1.07, 6.253, 16.752], [-5.784, 5.126, 16.719], [2.538, 8.476, 16.637], [5.52, 6.98, 16.641], [-1.904, 8.033, 16.688], [3.759, 4.198, 16.692], [1.993, 1.951, 16.671], [0.101, 10.367, 16.688], [3.33, 6.424, 16.777], [-3.396, 5.248, 16.686], [-0.891, 3.547, 16.796], [1.606, 4.008, 18.784], [-3.878, 7.753, 18.752], [-2.908, 3.325, 18.745], [0.649, 8.428, 18.758], [5.812, 4.396, 18.825], [-0.254, 1.325, 18.944], [-1.358, 5.631, 18.924], [3.121, 6.374, 18.851], [-5.801, 5.016, 18.815], [2.913, 8.607, 18.832], [-0.611, 3.53, 18.811], [0.865, 6.151, 18.88], [-0.003, 10.559, 18.876], [3.701, 4.289, 18.947], [-3.584, 5.536, 18.785], [-1.604, 7.902, 18.816], [1.923, 1.702, 18.839], [5.481, 6.724, 18.874], [-3.39, 5.613, 21.001], [-1.825, 8.054, 20.953], [0.16, 10.692, 21.111], [-0.874, 3.667, 20.959], [1.073, 6.264, 21.067], [2.694, 8.501, 21.052], [1.687, 1.621, 20.991], [3.826, 4.049, 21.192], [5.346, 6.934, 21.106], [-0.519, 1.47, 21.142], [1.396, 3.905, 21.04], [3.292, 6.275, 21.067], [-5.616, 5.111, 21.011], [-4.061, 7.62, 20.97], [5.914, 4.622, 21.081], [-3.14, 3.394, 20.962], [-1.155, 5.89, 21.13], [0.438, 8.426, 20.995], [-1.169, 5.777, 23.293], [0.609, 8.164, 23.157], [-5.861, 5.301, 23.136], [1.346, 3.812, 23.244], [3.27, 6.591, 23.208], [-3.128, 3.174, 23.128], [-3.756, 7.801, 23.157], [5.833, 4.417, 23.294], [-0.211, 1.405, 23.264], [2.031, 1.751, 23.172], [3.579, 4.322, 23.329], [5.527, 6.682, 23.24], [-3.434, 5.526, 23.17], [-1.562, 7.943, 23.128], [0.053, 10.48, 23.284], [-0.905, 3.56, 23.128], [1.102, 6.003, 23.188], [2.697, 8.79, 23.26]]}}, {"contact_face": "(111)", "contact_strains_percent": [2.3, -4.1], "area_angstrom2": 90.9, "formula": "As52Ga52N55Nb56", "electron_barrier_eV": 0.66, "hole_barrier_eV": 0.56, "interface_energy_J_per_m2": 1.45, "rough_electron_barriers_at_the_semiconductors_upper_and_lower_faces_from_the_field_in_its_middle_eV": [0.55, 0.77], "k_mesh": [4, 2, 1], "largest_force_eV_per_angstrom": 0.121, "relaxation_settled": true, "thickest_mixed_layer_angstrom": 0.0, "contact_atoms": 111, "contact_atoms_over_3.6_angstrom_from_the_semiconductors": 80, "structure_from_the_learned_potential": {"lattice_angstrom": [[8.019, 0.0, 0.0], [0.0, 11.341, 0.0], [-1.752, -0.448, 40.806]], "species": ["Nb", "Nb", "Nb", "Nb", "Nb", "Nb", "Nb", "Nb", "Nb", "Nb", "Nb", "N", "N", "N", "N", "N", "N", "N", "N", "N", "N", "N", "Nb", "Nb", "Nb", "Nb", "Nb", "Nb", "Ga", "As", "As", "Ga", "Ga", "As", "As", "Ga", "As", "As", "Ga", "As", "Ga", "Ga", "As", "Ga", "Ga", "Ga", "Ga", "Ga", "As", "As", "As", "As", "Ga", "As", "Ga", "As", "Ga", "As", "Ga", "As", "Ga", "As", "Ga", "As", "Ga", "As", "Ga", "As", "Ga", "As", "Ga", "As", "Ga", "As", "Ga", "As", "Ga", "As", "Ga", "As", "Ga", "As", "Ga", "As", "Ga", "As", "Ga", "As", "Ga", "As", "Ga", "As", "Ga", "As", "Ga", "As", "Ga", "As", "Ga", "As", "Ga", "As", "Ga", "As", "Ga", "As", "Ga", "As", "As", "As", "As", "As", "Ga", "Ga", "Ga", "Ga", "Ga", "Ga", "As", "Ga", "As", "Ga", "As", "As", "Ga", "As", "As", "As", "Ga", "Ga", "Ga", "As", "Nb", "Nb", "Nb", "Nb", "Nb", "Nb", "N", "N", "N", "N", "N", "N", "N", "N", "N", "N", "N", "Nb", "Nb", "Nb", "Nb", "Nb", "Nb", "Nb", "Nb", "Nb", "Nb", "Nb", "N", "N", "N", "N", "N", "N", "N", "N", "N", "N", "N", "Nb", "Nb", "Nb", "Nb", "Nb", "Nb", "Nb", "Nb", "Nb", "Nb", "Nb", "N", "N", "N", "N", "N", "N", "N", "N", "N", "N", "N", "Nb", "Nb", "Nb", "Nb", "Nb", "Nb", "Nb", "Nb", "Nb", "Nb", "Nb", "N", "N", "N", "N", "N", "N", "N", "N", "N", "N", "N"], "cartesian_positions_angstrom": [[6.528, 4.832, -16.541], [5.614, 1.63, -16.622], [2.089, 8.856, -16.454], [4.093, 6.802, -16.439], [4.835, 9.778, -16.444], [7.07, 7.743, -16.588], [7.726, 10.938, -16.514], [1.213, 5.796, -16.522], [3.51, 3.573, -16.535], [2.872, 0.678, -16.409], [0.587, 2.609, -16.29], [7.599, 6.102, -15.237], [4.701, 5.025, -15.411], [1.767, 4.033, -15.356], [5.4, 8.101, -15.284], [6.885, 2.994, -15.346], [6.081, 11.229, -15.328], [0.989, 0.898, -15.266], [3.203, 10.267, -15.073], [0.214, 9.173, -15.315], [3.953, 2.052, -15.127], [2.4, 7.029, -15.149], [1.327, 10.535, -14.25], [5.294, 3.362, -14.227], [4.562, 11.676, -14.174], [5.859, 6.355, -14.127], [0.673, 7.532, -14.113], [3.631, 8.406, -14.101], [1.891, 4.666, -13.53], [7.772, 5.174, -12.483], [4.075, 4.972, -12.418], [6.063, 8.27, -12.17], [5.592, 1.958, -12.054], [7.948, 9.996, -12.095], [4.2, 10.079, -12.019], [2.009, 8.539, -11.915], [2.041, 1.54, -10.306], [5.995, 7.172, -9.975], [7.988, 5.772, -10.069], [2.019, 7.135, -9.947], [4.024, 5.725, -10.033], [0.168, 11.354, -9.976], [6.043, 1.292, -9.85], [3.896, 11.374, -9.867], [2.0, 2.73, -8.139], [6.02, 8.535, -7.98], [6.026, 2.911, -7.987], [1.998, 8.518, -7.952], [0.038, 4.265, -8.096], [3.977, 4.239, -8.069], [0.015, 9.922, -7.999], [3.996, 9.895, -7.957], [0.0, 0.0, -6.015], [6.015, 7.088, -6.015], [0.0, 5.671, -6.015], [6.015, 1.418, -6.015], [4.01, 0.0, -6.015], [2.005, 7.088, -6.015], [4.01, 5.671, -6.015], [2.005, 1.418, -6.015], [2.005, 2.835, -4.01], [0.0, 9.924, -4.01], [2.005, 8.506, -4.01], [0.0, 4.253, -4.01], [6.015, 2.835, -4.01], [4.01, 9.924, -4.01], [6.015, 8.506, -4.01], [4.01, 4.253, -4.01], [4.01, 5.671, -2.005], [2.005, 1.418, -2.005], [4.01, 11.341, -2.005], [2.005, 7.088, -2.005], [8.019, 5.671, -2.005], [6.015, 1.418, -2.005], [8.019, 11.341, -2.005], [6.015, 7.088, -2.005], [6.015, 8.506, 0.0], [4.01, 4.253, 0.0], [6.015, 2.835, 0.0], [4.01, 9.924, 0.0], [2.005, 8.506, 0.0], [0.0, 4.253, 0.0], [2.005, 2.835, 0.0], [0.0, 9.924, 0.0], [0.0, 0.0, 2.005], [6.015, 7.088, 2.005], [0.0, 5.671, 2.005], [6.015, 1.418, 2.005], [4.01, 0.0, 2.005], [2.005, 7.088, 2.005], [4.01, 5.671, 2.005], [2.005, 1.418, 2.005], [2.005, 2.835, 4.01], [0.0, 9.924, 4.01], [2.005, 8.506, 4.01], [0.0, 4.253, 4.01], [6.015, 2.835, 4.01], [4.01, 9.924, 4.01], [6.015, 8.506, 4.01], [4.01, 4.253, 4.01], [4.01, 5.671, 6.015], [2.005, 1.418, 6.015], [4.01, 0.0, 6.015], [2.005, 7.088, 6.015], [0.0, 5.671, 6.015], [6.015, 1.418, 6.015], [0.0, 0.0, 6.015], [6.015, 7.088, 6.015], [8.001, 4.21, 8.008], [4.01, 4.219, 8.008], [0.019, 9.92, 8.024], [3.995, 9.984, 8.063], [5.986, 8.571, 7.969], [2.031, 8.53, 7.983], [5.998, 2.788, 8.038], [2.006, 2.807, 8.054], [7.93, 5.791, 9.848], [4.092, 5.632, 9.989], [2.023, 7.018, 9.928], [0.012, 11.273, 10.065], [5.959, 7.212, 9.968], [4.001, 11.312, 10.17], [6.061, 1.369, 10.063], [1.988, 1.433, 10.145], [2.005, 8.322, 11.931], [4.317, 4.155, 12.006], [7.696, 4.922, 12.099], [7.851, 9.934, 12.16], [1.975, 2.854, 12.178], [6.353, 2.551, 12.189], [5.909, 8.178, 12.259], [3.871, 10.032, 12.325], [6.089, 5.727, 14.104], [0.141, 3.487, 14.12], [3.877, 7.945, 14.155], [1.721, 9.795, 14.155], [7.313, 0.466, 14.203], [3.014, 4.399, 14.236], [4.219, 6.008, 15.004], [0.585, 1.753, 15.132], [6.429, 3.953, 15.264], [7.188, 6.977, 15.237], [5.021, 9.081, 15.262], [1.352, 4.911, 15.279], [2.083, 8.094, 15.334], [2.772, 11.101, 15.282], [7.907, 10.079, 15.275], [5.716, 0.774, 15.326], [3.533, 2.877, 15.32], [3.907, 1.091, 16.298], [0.212, 8.274, 16.376], [6.094, 10.28, 16.443], [2.616, 6.287, 16.478], [7.695, 5.259, 16.463], [1.666, 3.045, 16.488], [4.747, 4.369, 16.513], [1.017, 11.572, 16.513], [6.927, 2.222, 16.566], [5.413, 7.305, 16.512], [3.328, 9.418, 16.625], [1.464, 9.761, 17.698], [6.661, 8.641, 17.874], [3.68, 7.6, 17.865], [2.335, 1.487, 17.873], [7.281, 0.383, 17.802], [4.505, 10.917, 17.819], [2.905, 4.478, 17.781], [0.104, 3.646, 17.908], [5.134, 2.535, 17.696], [0.91, 6.696, 17.794], [6.028, 5.658, 17.872], [0.472, 1.804, 18.989], [5.698, 0.957, 19.163], [2.704, 10.982, 19.078], [1.319, 5.017, 19.236], [6.279, 3.819, 19.096], [3.597, 2.913, 19.19], [2.01, 8.214, 19.145], [7.265, 6.944, 19.207], [4.178, 5.818, 19.023], [7.958, 10.134, 19.188], [4.816, 9.08, 19.005], [1.095, 11.616, 20.431], [6.062, 10.42, 20.222], [3.292, 9.43, 20.535], [1.74, 3.128, 20.275], [6.982, 2.254, 20.486], [3.872, 1.06, 20.362], [2.588, 6.456, 20.389], [7.48, 5.14, 20.415], [4.722, 4.352, 20.548], [0.251, 8.345, 20.465], [5.449, 7.347, 20.331], [0.191, 3.588, 21.747], [5.135, 2.481, 21.58], [2.29, 1.632, 21.789], [0.754, 6.528, 21.617], [5.92, 5.73, 21.85], [2.831, 4.593, 21.601], [1.424, 9.773, 21.574], [6.553, 8.881, 21.711], [3.848, 7.677, 21.747], [7.27, 0.371, 21.612], [4.548, 10.844, 21.749], [0.469, 1.757, 22.996], [5.684, 0.919, 23.019], [2.677, 11.065, 22.921], [1.234, 4.944, 23.095], [6.418, 3.856, 22.949], [3.568, 3.029, 22.967], [1.96, 8.017, 22.879], [7.162, 7.195, 22.985], [4.022, 5.926, 22.974], [7.852, 10.148, 23.06], [4.805, 9.089, 23.054]]}, "structure_relaxed_in_r2scan": {"lattice_angstrom": [[8.019, 0.0, 0.0], [0.0, 11.341, 0.0], [-1.832, -0.609, 40.764]], "species": ["Nb", "Nb", "Nb", "Nb", "Nb", "Nb", "Nb", "Nb", "Nb", "Nb", "Nb", "N", "N", "N", "N", "N", "N", "N", "N", "N", "N", "N", "Nb", "Nb", "Nb", "Nb", "Nb", "Nb", "Ga", "As", "As", "Ga", "Ga", "As", "As", "Ga", "As", "As", "Ga", "As", "Ga", "Ga", "As", "Ga", "Ga", "Ga", "Ga", "Ga", "As", "As", "As", "As", "Ga", "As", "Ga", "As", "Ga", "As", "Ga", "As", "Ga", "As", "Ga", "As", "Ga", "As", "Ga", "As", "Ga", "As", "Ga", "As", "Ga", "As", "Ga", "As", "Ga", "As", "Ga", "As", "Ga", "As", "Ga", "As", "Ga", "As", "Ga", "As", "Ga", "As", "Ga", "As", "Ga", "As", "Ga", "As", "Ga", "As", "Ga", "As", "Ga", "As", "Ga", "As", "Ga", "As", "Ga", "As", "As", "As", "As", "As", "Ga", "Ga", "Ga", "Ga", "Ga", "Ga", "As", "Ga", "As", "Ga", "As", "As", "Ga", "As", "As", "As", "Ga", "Ga", "Ga", "As", "Nb", "Nb", "Nb", "Nb", "Nb", "Nb", "N", "N", "N", "N", "N", "N", "N", "N", "N", "N", "N", "Nb", "Nb", "Nb", "Nb", "Nb", "Nb", "Nb", "Nb", "Nb", "Nb", "Nb", "N", "N", "N", "N", "N", "N", "N", "N", "N", "N", "N", "Nb", "Nb", "Nb", "Nb", "Nb", "Nb", "Nb", "Nb", "Nb", "Nb", "Nb", "N", "N", "N", "N", "N", "N", "N", "N", "N", "N", "N", "Nb", "Nb", "Nb", "Nb", "Nb", "Nb", "Nb", "Nb", "Nb", "Nb", "Nb", "N", "N", "N", "N", "N", "N", "N", "N", "N", "N", "N"], "cartesian_positions_angstrom": [[6.615, 4.978, -16.522], [5.672, 1.75, -16.614], [2.116, 8.923, -16.382], [4.135, 6.848, -16.353], [4.948, 9.917, -16.402], [7.131, 7.845, -16.546], [7.81, 11.03, -16.516], [1.297, 5.886, -16.49], [3.624, 3.657, -16.508], [2.978, 0.798, -16.394], [0.674, 2.69, -16.395], [7.723, 6.174, -15.123], [4.772, 5.108, -15.368], [1.829, 4.098, -15.374], [5.442, 8.186, -15.279], [6.976, 3.088, -15.409], [6.178, 11.365, -15.298], [1.078, 1.048, -15.28], [3.239, 10.413, -15.052], [0.257, 9.295, -15.265], [4.053, 2.164, -15.058], [2.475, 7.077, -15.096], [1.37, 10.729, -14.238], [5.465, 3.491, -14.233], [4.665, 11.798, -14.162], [5.976, 6.373, -14.081], [0.775, 7.682, -14.16], [3.69, 8.561, -14.153], [1.829, 4.481, -13.486], [7.53, 4.685, -12.456], [4.065, 4.958, -12.397], [6.22, 8.328, -12.181], [5.835, 2.173, -12.024], [8.062, 10.054, -12.044], [4.237, 10.124, -12.0], [2.087, 8.588, -11.904], [2.069, 1.58, -10.284], [5.987, 7.176, -9.992], [7.902, 5.666, -10.112], [1.96, 7.078, -10.001], [4.005, 5.724, -10.044], [0.206, 11.395, -9.946], [6.074, 1.312, -9.841], [3.932, 11.411, -9.866], [2.023, 2.746, -8.12], [6.02, 8.534, -7.991], [6.038, 2.909, -7.978], [1.977, 8.483, -7.992], [0.051, 4.261, -8.069], [3.993, 4.254, -8.053], [0.018, 9.925, -7.997], [3.983, 9.887, -7.976], [0.0, 0.0, -6.015], [6.015, 7.088, -6.015], [0.0, 5.671, -6.015], [6.015, 1.418, -6.015], [4.01, 0.0, -6.015], [2.005, 7.088, -6.015], [4.01, 5.671, -6.015], [2.005, 1.418, -6.015], [2.005, 2.835, -4.01], [0.0, 9.924, -4.01], [2.005, 8.506, -4.01], [0.0, 4.253, -4.01], [6.015, 2.835, -4.01], [4.01, 9.924, -4.01], [6.015, 8.506, -4.01], [4.01, 4.253, -4.01], [4.01, 5.671, -2.005], [2.005, 1.418, -2.005], [4.01, 11.341, -2.005], [2.005, 7.088, -2.005], [8.019, 5.671, -2.005], [6.015, 1.418, -2.005], [8.019, 11.341, -2.005], [6.015, 7.088, -2.005], [6.015, 8.506, 0.0], [4.01, 4.253, 0.0], [6.015, 2.835, 0.0], [4.01, 9.924, 0.0], [2.005, 8.506, 0.0], [0.0, 4.253, 0.0], [2.005, 2.835, 0.0], [0.0, 9.924, 0.0], [0.0, 0.0, 2.005], [6.015, 7.088, 2.005], [0.0, 5.671, 2.005], [6.015, 1.418, 2.005], [4.01, 0.0, 2.005], [2.005, 7.088, 2.005], [4.01, 5.671, 2.005], [2.005, 1.418, 2.005], [2.005, 2.835, 4.01], [0.0, 9.924, 4.01], [2.005, 8.506, 4.01], [0.0, 4.253, 4.01], [6.015, 2.835, 4.01], [4.01, 9.924, 4.01], [6.015, 8.506, 4.01], [4.01, 4.253, 4.01], [4.01, 5.671, 6.015], [2.005, 1.418, 6.015], [4.01, 0.0, 6.015], [2.005, 7.088, 6.015], [0.0, 5.671, 6.015], [6.015, 1.418, 6.015], [0.0, 0.0, 6.015], [6.015, 7.088, 6.015], [8.012, 4.232, 8.018], [4.013, 4.226, 8.014], [0.026, 9.905, 8.015], [3.996, 9.98, 8.05], [5.985, 8.568, 7.971], [2.042, 8.512, 7.993], [6.01, 2.8, 8.04], [2.01, 2.809, 8.05], [7.936, 5.82, 9.868], [4.092, 5.618, 10.019], [2.04, 7.042, 9.968], [0.008, 11.25, 10.063], [5.951, 7.214, 9.976], [4.017, 11.29, 10.163], [6.058, 1.355, 10.031], [1.995, 1.408, 10.106], [2.076, 8.474, 11.9], [4.322, 4.12, 11.999], [7.626, 4.844, 12.071], [7.832, 9.941, 12.163], [1.904, 2.775, 12.151], [6.348, 2.463, 12.206], [5.909, 8.162, 12.291], [3.893, 10.151, 12.365], [6.046, 5.719, 14.128], [0.148, 3.504, 14.105], [3.848, 7.909, 14.168], [1.707, 9.781, 14.209], [7.298, 0.493, 14.237], [3.011, 4.329, 14.22], [4.151, 5.989, 14.984], [0.574, 1.757, 15.184], [6.475, 3.94, 15.316], [7.187, 6.992, 15.083], [5.009, 9.063, 15.239], [1.352, 4.867, 15.294], [2.036, 8.052, 15.296], [2.789, 11.074, 15.3], [7.897, 10.094, 15.31], [5.758, 0.756, 15.389], [3.582, 2.819, 15.283], [3.851, 1.079, 16.323], [0.148, 8.186, 16.312], [6.062, 10.207, 16.442], [2.53, 6.337, 16.46], [7.684, 5.319, 16.444], [1.727, 3.001, 16.473], [4.74, 4.31, 16.484], [1.033, 11.526, 16.525], [6.929, 2.17, 16.633], [5.455, 7.27, 16.513], [3.289, 9.341, 16.614], [1.492, 9.724, 17.678], [6.655, 8.631, 17.871], [3.751, 7.582, 17.885], [2.306, 1.431, 17.899], [7.299, 0.318, 17.815], [4.486, 10.841, 17.816], [2.929, 4.492, 17.748], [0.131, 3.647, 17.872], [5.088, 2.531, 17.677], [0.926, 6.736, 17.795], [6.07, 5.617, 17.844], [0.44, 1.805, 18.992], [5.696, 0.976, 19.095], [2.73, 10.914, 19.118], [1.334, 4.994, 19.162], [6.287, 3.784, 19.046], [3.583, 2.858, 19.181], [2.047, 8.193, 19.132], [7.299, 6.935, 19.173], [4.233, 5.755, 18.971], [8.007, 10.042, 19.133], [4.855, 9.069, 19.142], [1.102, 11.552, 20.368], [6.149, 10.452, 20.172], [3.21, 9.36, 20.588], [1.76, 3.105, 20.318], [6.955, 2.201, 20.476], [3.922, 1.029, 20.38], [2.587, 6.39, 20.33], [7.486, 5.18, 20.389], [4.693, 4.324, 20.497], [0.288, 8.28, 20.484], [5.472, 7.314, 20.355], [0.181, 3.64, 21.651], [5.126, 2.497, 21.525], [2.343, 1.508, 21.812], [0.788, 6.463, 21.673], [5.896, 5.681, 21.881], [2.786, 4.617, 21.643], [1.337, 9.752, 21.627], [6.558, 8.852, 21.698], [3.772, 7.584, 21.67], [7.32, 0.277, 21.588], [4.555, 10.664, 21.64], [0.495, 1.754, 22.944], [5.635, 0.817, 22.901], [2.684, 10.964, 22.933], [1.21, 4.841, 23.123], [6.41, 3.805, 22.922], [3.578, 2.998, 22.917], [1.963, 7.96, 22.945], [7.154, 7.134, 22.965], [4.0, 5.898, 22.976], [7.846, 10.106, 23.108], [4.799, 8.986, 23.038]]}}, {"contact_face": "(111)", "contact_strains_percent": [5.0, -3.6], "area_angstrom2": 68.2, "formula": "As39Ga40N40Nb40", "electron_barrier_eV": 0.77, "hole_barrier_eV": 0.46, "interface_energy_J_per_m2": 1.45, "k_mesh": [6, 2, 1], "largest_force_eV_per_angstrom": 0.097, "relaxation_settled": true, "thickest_mixed_layer_angstrom": 0.0, "contact_atoms": 80, "contact_atoms_over_3.6_angstrom_from_the_semiconductors": 56, "structure_from_the_learned_potential": {"lattice_angstrom": [[0.0, 5.671, 0.0], [-12.029, 0.0, 0.0], [3.784, -2.783, 40.598]], "species": ["Nb", "Nb", "Nb", "Nb", "Nb", "Nb", "Nb", "Nb", "N", "N", "N", "N", "N", "N", "N", "N", "Nb", "Nb", "Nb", "Nb", "Ga", "Ga", "Ga", "As", "As", "As", "Ga", "As", "As", "Ga", "Ga", "As", "Ga", "Ga", "Ga", "Ga", "As", "As", "As", "Ga", "As", "Ga", "As", "Ga", "As", "Ga", "As", "Ga", "As", "Ga", "As", "Ga", "As", "Ga", "As", "Ga", "As", "Ga", "As", "Ga", "As", "Ga", "As", "Ga", "As", "Ga", "As", "Ga", "As", "Ga", "As", "Ga", "As", "Ga", "As", "Ga", "As", "Ga", "As", "Ga", "As", "As", "As", "As", "Ga", "Ga", "Ga", "Ga", "As", "Ga", "As", "Ga", "As", "Ga", "As", "Ga", "Ga", "As", "As", "Nb", "Nb", "Nb", "Nb", "N", "N", "N", "N", "N", "N", "N", "N", "Nb", "Nb", "Nb", "Nb", "Nb", "Nb", "Nb", "Nb", "N", "N", "N", "N", "N", "N", "N", "N", "Nb", "Nb", "Nb", "Nb", "Nb", "Nb", "Nb", "Nb", "N", "N", "N", "N", "N", "N", "N", "N", "Nb", "Nb", "Nb", "Nb", "Nb", "Nb", "Nb", "Nb", "N", "N", "N", "N", "N", "N", "N", "N"], "cartesian_positions_angstrom": [[-6.334, 5.15, -16.643], [-0.264, 5.176, -16.524], [-9.362, 5.161, -16.547], [-3.256, 5.154, -16.489], [-10.82, 2.077, -16.42], [-7.826, 2.286, -16.33], [-4.8, 1.962, -16.39], [-1.853, 2.125, -16.304], [-9.307, 3.264, -15.401], [-6.305, 3.25, -15.425], [-7.819, 0.471, -15.416], [-3.37, 3.219, -15.245], [-4.88, 5.933, -15.242], [-0.25, 3.195, -15.188], [-10.696, 0.352, -15.149], [-1.852, 0.344, -15.087], [-4.901, 4.147, -14.307], [-10.712, 4.154, -14.182], [-1.766, 4.197, -14.058], [-0.23, 1.205, -14.076], [-7.905, 0.766, -13.459], [-6.32, 2.538, -12.385], [-9.861, 2.255, -12.352], [-0.1, 5.001, -12.189], [-8.204, 4.285, -12.206], [-3.671, 4.295, -12.069], [-1.792, 2.5, -11.995], [-6.068, 1.39, -10.151], [-9.977, 1.442, -10.02], [-8.062, 5.574, -10.07], [-4.013, 5.704, -10.04], [-1.995, 1.445, -9.868], [-11.998, 5.773, -9.863], [-6.023, 2.772, -8.078], [-9.977, 2.843, -8.012], [-2.037, 2.916, -7.942], [-4.053, 4.267, -8.039], [-7.991, 4.238, -8.03], [-12.005, 4.229, -8.001], [0.0, 0.0, -6.015], [-2.005, 1.418, -6.015], [-8.019, 0.0, -6.015], [-10.024, 1.418, -6.015], [-4.01, 0.0, -6.015], [-6.015, 1.418, -6.015], [-10.024, 2.835, -4.01], [0.0, 4.253, -4.01], [-6.015, 2.835, -4.01], [-8.019, 4.253, -4.01], [-2.005, 2.835, -4.01], [-4.01, 4.253, -4.01], [-8.019, 0.0, -2.005], [-10.024, 1.418, -2.005], [-4.01, 0.0, -2.005], [-6.015, 1.418, -2.005], [0.0, 0.0, -2.005], [-2.005, 1.418, -2.005], [-6.015, 2.835, 0.0], [-8.019, 4.253, 0.0], [-2.005, 2.835, 0.0], [-4.01, 4.253, 0.0], [-10.024, 2.835, 0.0], [-12.029, 4.253, 0.0], [-4.01, 0.0, 2.005], [-6.015, 1.418, 2.005], [0.0, 0.0, 2.005], [-2.005, 1.418, 2.005], [-8.019, 0.0, 2.005], [-10.024, 1.418, 2.005], [-2.005, 2.835, 4.01], [-4.01, 4.253, 4.01], [-10.024, 2.835, 4.01], [-12.029, 4.253, 4.01], [-6.015, 2.835, 4.01], [-8.019, 4.253, 4.01], [0.0, 0.0, 6.015], [-2.005, 1.418, 6.015], [-8.019, 0.0, 6.015], [-10.024, 1.418, 6.015], [-4.01, 0.0, 6.015], [-6.015, 1.418, 6.015], [-4.012, 4.238, 8.016], [-12.022, 4.267, 8.05], [-8.033, 4.269, 8.05], [-10.027, 2.841, 7.992], [-1.976, 2.848, 8.01], [-6.051, 2.85, 8.009], [-4.017, 5.804, 9.885], [-10.028, 1.317, 9.933], [-0.058, 5.585, 10.15], [-1.987, 1.477, 10.029], [-7.969, 5.584, 10.152], [-6.043, 1.48, 10.026], [-10.018, 2.811, 11.777], [-4.044, 4.895, 12.179], [-1.982, 2.642, 12.212], [-6.036, 2.646, 12.209], [-0.173, 4.394, 12.34], [-7.855, 4.389, 12.342], [-2.417, 0.314, 14.129], [-5.588, 0.308, 14.149], [-4.004, 3.216, 14.145], [-10.029, 3.325, 14.29], [-5.613, 4.17, 15.176], [-2.374, 4.131, 15.1], [-10.023, 1.485, 15.17], [-3.998, 1.255, 15.166], [-1.001, 1.246, 15.294], [-7.02, 1.247, 15.29], [-11.469, 4.134, 15.392], [-8.577, 4.122, 15.369], [-9.998, 5.447, 16.326], [-0.99, 5.012, 16.464], [-5.476, 2.388, 16.364], [-2.53, 2.4, 16.385], [-7.107, 5.028, 16.493], [-3.957, 5.029, 16.436], [-11.638, 2.236, 16.42], [-8.405, 2.223, 16.418], [-4.03, 3.242, 17.823], [-2.534, 0.533, 17.729], [-6.966, 3.106, 17.794], [-5.475, 0.472, 17.669], [-10.045, 3.155, 17.813], [-8.536, 0.482, 17.769], [-1.024, 3.111, 17.8], [-11.527, 0.419, 17.689], [-6.963, 1.226, 19.126], [-5.617, 4.332, 18.96], [-10.085, 1.288, 19.114], [-8.483, 4.262, 18.921], [-0.954, 1.23, 19.11], [-11.581, 4.295, 18.964], [-4.06, 1.305, 19.136], [-2.419, 4.308, 18.911], [-5.552, 2.468, 20.283], [-3.995, 5.016, 20.288], [-8.514, 2.382, 20.199], [-7.068, 5.015, 20.416], [-11.562, 2.447, 20.287], [-10.023, 4.944, 20.319], [-2.485, 2.42, 20.18], [-1.039, 5.052, 20.411], [-8.602, 0.493, 21.461], [-7.084, 3.139, 21.694], [-11.498, 0.489, 21.445], [-9.99, 3.087, 21.652], [-2.555, 0.56, 21.486], [-1.086, 3.174, 21.675], [-5.505, 0.491, 21.431], [-3.961, 3.163, 21.617], [-7.082, 1.177, 22.839], [-5.512, 4.288, 22.769], [-10.029, 1.215, 22.932], [-8.602, 4.291, 22.834], [-0.951, 1.266, 22.825], [-11.516, 4.252, 22.787], [-4.093, 1.319, 22.825], [-2.549, 4.356, 22.804]]}, "structure_relaxed_in_r2scan": {"lattice_angstrom": [[0.0, 5.671, 0.0], [-12.029, 0.0, 0.0], [3.894, -3.094, 40.547]], "species": ["Nb", "Nb", "Nb", "Nb", "Nb", "Nb", "Nb", "Nb", "N", "N", "N", "N", "N", "N", "N", "N", "Nb", "Nb", "Nb", "Nb", "Ga", "Ga", "Ga", "As", "As", "As", "Ga", "As", "As", "Ga", "Ga", "As", "Ga", "Ga", "Ga", "Ga", "As", "As", "As", "Ga", "As", "Ga", "As", "Ga", "As", "Ga", "As", "Ga", "As", "Ga", "As", "Ga", "As", "Ga", "As", "Ga", "As", "Ga", "As", "Ga", "As", "Ga", "As", "Ga", "As", "Ga", "As", "Ga", "As", "Ga", "As", "Ga", "As", "Ga", "As", "Ga", "As", "Ga", "As", "Ga", "As", "As", "As", "As", "Ga", "Ga", "Ga", "Ga", "As", "Ga", "As", "Ga", "As", "Ga", "As", "Ga", "Ga", "As", "As", "Nb", "Nb", "Nb", "Nb", "N", "N", "N", "N", "N", "N", "N", "N", "Nb", "Nb", "Nb", "Nb", "Nb", "Nb", "Nb", "Nb", "N", "N", "N", "N", "N", "N", "N", "N", "Nb", "Nb", "Nb", "Nb", "Nb", "Nb", "Nb", "Nb", "N", "N", "N", "N", "N", "N", "N", "N", "Nb", "Nb", "Nb", "Nb", "Nb", "Nb", "Nb", "Nb", "N", "N", "N", "N", "N", "N", "N", "N"], "cartesian_positions_angstrom": [[-6.383, 5.239, -16.63], [-0.342, 5.094, -16.395], [-9.405, 5.184, -16.58], [-3.309, 5.163, -16.442], [-10.871, 2.132, -16.344], [-7.802, 2.312, -16.324], [-4.876, 2.019, -16.341], [-1.884, 2.147, -16.279], [-9.369, 3.321, -15.435], [-6.382, 3.33, -15.385], [-7.88, 0.531, -15.408], [-3.401, 3.281, -15.246], [-4.924, 6.048, -15.208], [-0.326, 3.094, -15.053], [-10.73, 0.415, -15.17], [-1.943, 0.435, -15.056], [-4.96, 4.251, -14.324], [-10.782, 4.196, -14.192], [-1.792, 4.222, -14.07], [-0.289, 1.166, -14.04], [-7.934, 0.781, -13.465], [-6.312, 2.469, -12.36], [-9.792, 2.265, -12.412], [-0.141, 4.97, -12.15], [-8.127, 4.304, -12.235], [-3.791, 4.139, -12.016], [-1.859, 2.476, -11.99], [-6.057, 1.397, -10.108], [-9.976, 1.453, -10.043], [-8.054, 5.583, -10.076], [-4.03, 5.664, -10.058], [-2.015, 1.419, -9.852], [-11.996, 5.78, -9.852], [-6.024, 2.784, -8.06], [-9.981, 2.829, -8.024], [-2.045, 2.912, -7.946], [-4.056, 4.27, -8.027], [-8.0, 4.238, -8.023], [-12.007, 4.223, -7.994], [0.0, 0.0, -6.015], [-2.005, 1.418, -6.015], [-8.019, 0.0, -6.015], [-10.024, 1.418, -6.015], [-4.01, 0.0, -6.015], [-6.015, 1.418, -6.015], [-10.024, 2.835, -4.01], [0.0, 4.253, -4.01], [-6.015, 2.835, -4.01], [-8.019, 4.253, -4.01], [-2.005, 2.835, -4.01], [-4.01, 4.253, -4.01], [-8.019, 0.0, -2.005], [-10.024, 1.418, -2.005], [-4.01, 0.0, -2.005], [-6.015, 1.418, -2.005], [0.0, 0.0, -2.005], [-2.005, 1.418, -2.005], [-6.015, 2.835, 0.0], [-8.019, 4.253, 0.0], [-2.005, 2.835, 0.0], [-4.01, 4.253, 0.0], [-10.024, 2.835, 0.0], [-12.029, 4.253, 0.0], [-4.01, 0.0, 2.005], [-6.015, 1.418, 2.005], [0.0, 0.0, 2.005], [-2.005, 1.418, 2.005], [-8.019, 0.0, 2.005], [-10.024, 1.418, 2.005], [-2.005, 2.835, 4.01], [-4.01, 4.253, 4.01], [-10.024, 2.835, 4.01], [-12.029, 4.253, 4.01], [-6.015, 2.835, 4.01], [-8.019, 4.253, 4.01], [0.0, 0.0, 6.015], [-2.005, 1.418, 6.015], [-8.019, 0.0, 6.015], [-10.024, 1.418, 6.015], [-4.01, 0.0, 6.015], [-6.015, 1.418, 6.015], [-4.01, 4.238, 8.018], [-12.023, 4.26, 8.042], [-8.027, 4.262, 8.043], [-10.024, 2.837, 7.989], [-1.973, 2.846, 8.005], [-6.048, 2.849, 8.003], [-4.013, 5.834, 9.874], [-10.022, 1.269, 9.889], [-0.062, 5.551, 10.161], [-1.962, 1.47, 10.018], [-7.953, 5.554, 10.163], [-6.058, 1.478, 10.015], [-10.014, 2.676, 11.781], [-4.041, 4.962, 12.175], [-1.936, 2.628, 12.228], [-6.086, 2.616, 12.234], [-0.18, 4.429, 12.38], [-7.833, 4.434, 12.388], [-2.418, 0.291, 14.15], [-5.613, 0.27, 14.175], [-3.997, 3.282, 14.1], [-10.016, 3.362, 14.226], [-5.651, 4.076, 15.159], [-2.355, 4.066, 15.095], [-10.014, 1.548, 15.097], [-4.004, 1.379, 15.065], [-0.983, 1.214, 15.335], [-7.027, 1.188, 15.368], [-11.431, 4.164, 15.419], [-8.607, 4.16, 15.41], [-10.025, 5.585, 16.184], [-1.005, 4.983, 16.442], [-5.521, 2.389, 16.357], [-2.472, 2.388, 16.377], [-7.063, 4.972, 16.509], [-3.986, 5.101, 16.317], [-11.622, 2.326, 16.398], [-8.408, 2.327, 16.416], [-4.008, 3.259, 17.722], [-2.548, 0.489, 17.621], [-6.973, 2.986, 17.877], [-5.461, 0.408, 17.67], [-10.013, 2.978, 17.856], [-8.579, 0.35, 17.679], [-1.023, 3.087, 17.839], [-11.481, 0.327, 17.64], [-7.015, 1.079, 19.089], [-5.619, 4.247, 18.962], [-10.042, 1.089, 19.123], [-8.486, 4.168, 18.956], [-0.982, 1.04, 19.03], [-11.533, 4.198, 19.003], [-3.98, 1.129, 19.122], [-2.42, 4.302, 18.95], [-5.51, 2.266, 20.149], [-4.006, 4.892, 20.304], [-8.5, 2.206, 20.271], [-7.049, 4.756, 20.454], [-11.585, 2.252, 20.166], [-10.014, 4.766, 20.408], [-2.462, 2.288, 20.125], [-0.962, 4.875, 20.445], [-8.537, 0.279, 21.39], [-6.908, 2.877, 21.681], [-11.454, 0.38, 21.481], [-10.088, 2.797, 21.583], [-2.511, 0.371, 21.451], [-1.059, 2.944, 21.632], [-5.528, 0.323, 21.439], [-4.008, 2.944, 21.558], [-7.077, 0.908, 22.833], [-5.466, 4.116, 22.752], [-9.943, 0.912, 22.907], [-8.538, 3.854, 22.875], [-0.931, 1.019, 22.837], [-11.474, 3.986, 22.802], [-4.022, 1.057, 22.79], [-2.516, 4.124, 22.736]]}}], "notes_on_the_results": {"notes": ["the relaxation of cells 1 and 2 stopped before it had settled, so those values aren't a fully relaxed interface's", "at this strain the contact's ideal crystal is unstable, and distorts in the cell as it does in the bulk; the interface energy is rough, since a thin film needn't distort just as that bulk does, and each 0.03 eV an atom between them is worth about 0.3 J/m², or 20% of the interface energy", "the search could add or remove atoms at the chemical potentials given, as if from a reservoir, and the interface energy includes what that gained; had the two crystals been their only source, with pure elements left over, the same cells would give 1.49 J/m², or less if those elements reacted in turn", "the calculated gap is 0.2 to 0.4 eV narrower than the measured one"]}, "run_times": ["structure search with the learned potential PET-MAD, 7 runs (97 to 284 atoms): 510 to 1,963 s each on 16 vCPUs (AMD EPYC, Intel Xeon).", "r²SCAN relaxation in our DFT code, 3 runs (215 to 284 atoms): 617 to 1,668 s each on 60 vCPUs (Intel Xeon).", "r²SCAN single point in our DFT code (284 atoms): 1,312 s on 60 vCPUs (Intel Xeon).", "r²SCAN single point in our DFT code, 2 runs (215 to 228 atoms): 159 to 350 s each on 60 vCPUs (Intel Xeon).", "r²SCAN relaxation in our DFT code (159 atoms): 506 s on 16 vCPUs (AMD EPYC).", "r²SCAN single point in our DFT code (159 atoms): 227 s on 16 vCPUs (Intel Xeon).", "relaxation of the strained bulk contact with the learned potential PET-MAD, 4 runs (2 atoms): 17 s each on 4 vCPUs (AMD EPYC).", "relaxations of a shaken bulk supercell with the learned potential PET-MAD, 4 runs (64 to 96 atoms): 57 to 91 s each on 16 vCPUs (AMD EPYC).", "r²SCAN relaxation of a bulk supercell of the contact in our DFT code, 4 runs (64 to 96 atoms): 173 to 257 s each on 16 vCPUs (Intel Xeon).", "r²SCAN single point of a bulk supercell of the contact in our DFT code, 8 runs (64 to 96 atoms): 43 to 310 s each on 16 vCPUs (Intel Xeon).", "r²SCAN single points of the bulk references in our DFT code (2 atoms): 8 s on 16 vCPUs (Intel Xeon)."]}